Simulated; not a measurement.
{"formula": "YFeSbO6", "space_group": "P312", "property": "band gap", "method": {"name": "HSE06, without phonons or spin–orbit coupling, but for the values that name the coupling", "program": "dft", "known_error": "In our tests on 44 magnetic insulators of 3d metals, HSE06 missed the measured gap, mostly an edge of absorption, by 0.7 eV on average, and was usually too wide."}, "notes": ["The least direct gap is taken within one spin.", "HSE06 can hold up moments and open a false gap in a compound that is really a metal, as many with one d electron or a mixed valence are.", "That is with the moments along c, and is only an estimate, since a magnet's band edges may be other states in the two methods.", "The remaining notes are on the crystal's structure and ground state.", "r²SCAN+U can choose the wrong magnetic order, or give one to a crystal that really has none."], "caution": "The crystal's structure or ground state is in some doubt; see the notes after the results.", "values": {"band_gap_eV": 1.74, "gap_type": "indirect", "valence_top_at": "A", "conduction_bottom_at": "L", "least_direct_gap_eV": 1.88, "least_direct_gap_at": "L", "band_gap_with_spin_orbit_eV": 1.74, "sizes_of_the_largest_moments_within_atomic_spheres_μB": {"Fe": 3.36, "O": 0.11}}, "structure": {"cell": {"a": 5.123, "c": 4.897}, "sites": [["Y", "1a", 0, 0, 0], ["Fe", "1d", "1/3", "2/3", 0.5], ["Sb", "1f", "2/3", "1/3", 0.5], ["O", "6l", 0.0048, 0.3647, 0.279]], "relaxed_in": "r²SCAN+U (U = 2.5 eV on Fe)", "starting_structure": "a calculated one, made by putting other elements into a structure from the Materials Project or the Crystallography Open Database and relaxing it with the learned potential PET-OMat"}, "ground_state": {"method": "r²SCAN+U", "program": "dft", "energy_above_hull_meV_per_atom": 80, "band_gap_eV": 0.6, "band_gap_with_spin_orbit_eV": 0.6, "magnetic_order": "ferromagnetic", "kind_of_order_is_decided_in_this_method": false}, "notes_on_the_results": {"notes": ["Both edges belong to the majority spin.", "Spin–orbit coupling doesn't change the gap in r²SCAN+U on this structure, and so is taken not to change HSE06's.", "The remaining notes are on the crystal's structure and ground state.", "The magnetic order is undecided, since the lowest states are too close to rank with confidence.", "A distortion to a lower symmetry strains the crystal by up to 2.8% and shifts atoms by up to 0.08 Å, which is averaged out in the structure that is given."]}, "run_times": {"this_property": ["HSE06 single point with band energies (9 atoms, 64 k-points, bands at 3 k-points, spin-polarised): 27 s on 16 vCPUs (AMD EPYC)."]}}